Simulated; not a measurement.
{"formula": "Cs2AgAsBr6", "space_group": "Fm-3m", "property": "relaxed structure and formation energy", "method": {"name": "r²SCAN+rVV10", "program": "dft"}, "notes": ["A learned potential took the relaxation's first steps, and DFT finished it. No distortion of lower symmetry was looked for, except any that an order of spins or orbitals brings, so the crystal may be unstable against one.", "The hull is built from a list of measured and predicted phases of these elements, in the same method. Most of those were relaxed by a learned potential and then loosely by DFT, which in a few left the potential's cell as it was.", "In our tests the cohesive energies of 22 transition metals missed by 0.4 eV per atom on average, and a compound carries its elements' errors in proportion.", "The formation energy is relative to bcc Cs, fcc Ag, grey As and solid Br₂.", "Our list of phases has no other structure of this formula, so none was compared.", "The relaxed crystal is itself among the listed phases, one from the Materials Project.", "r²SCAN+rVV10 puts Cu's and Ag's filled d levels too high, so such a compound's gap is typically 1 to 2 eV too narrow, and can close."], "values": {"formation_energy_eV_per_atom": -1.162, "energy_above_hull_meV_per_atom": 1, "cohesive_energy_eV_per_atom": 2.83, "band_gap_eV": 0.91, "gap_is_direct": false, "least_direct_gap_eV": 2.12, "density_g_per_cm3": 4.81, "volume_Å3_per_atom": 32.04, "magnetic_order": "none", "dimensions_of_bonding": 3, "is_polar": false, "nearest_neighbours_Å": {"As–Br": 2.65, "Ag–Br": 2.78, "Cs–Br": 3.84}, "neighbours": {"Cs": "12 Br at 3.84 Å [CsBr₁₂ cuboctahedron]", "Ag": "6 Br at 2.78 Å [AgBr₆ octahedron]", "As": "6 Br at 2.65 Å [AsBr₆ octahedron]", "Br": "1 As at 2.65 Å, 1 Ag at 2.78 Å (As–Br–Ag 180°) and 4 Cs at 3.84 Å"}, "lowest_mixture_of_other_formulas": [{"formula": "Cs3As2Br9", "space_group": "P-3m1", "share_of_atoms": 0.7, "formation_energy_eV_per_atom": -1.241, "structure_is_by_analogy": true}, {"formula": "CsAgBr2", "space_group": "Cmcm", "share_of_atoms": 0.2, "formation_energy_eV_per_atom": -1.254, "structure_is_from": "the Materials Project"}, {"formula": "AgBr", "space_group": "Fm-3m", "share_of_atoms": 0.1, "formation_energy_eV_per_atom": -0.436, "structure_is_from": "the Materials Project"}], "energy_above_that_mixture_meV_per_atom": 1}, "structure": {"cell": {"a": 10.862}, "sites": [["Cs", "8c", 0.25, 0.25, 0.25], ["Ag", "4a", 0, 0, 0], ["As", "4b", 0.5, 0.5, 0.5], ["Br", "24e", 0.2558, 0, 0]], "relaxed_in": "r²SCAN+rVV10", "before_relaxation": {"source": "a calculated one from the Materials Project", "space_group": "Fm-3m", "cell": {"a": 10.964}, "sites": [["Cs", "8c", 0.25, 0.25, 0.25], ["Ag", "4a", 0, 0, 0], ["As", "4b", 0.5, 0.5, 0.5], ["Br", "24e", 0.2568, 0, 0]]}}, "notes_on_the_results": {"notes": ["Through its 6 Br, Ag shares corners with 6 As. Through its 6 Br, As shares corners with 6 Ag. That count leaves out Cs.", "No moments survive from a start with parallel spins.", "The band gap is indirect, from X to L. The least direct gap lies at a point near k = (0.71, 0.38, 0.38). Here k is in the reciprocal axes of the conventional cell."], "on_the_method": {"known_error": "On compounds with a large volume per atom in our tests, it missed measured formation enthalpies by 0.06 eV per atom and volumes by 1.7% on average. Its competing phases and elements may have used any of our builds. Put on one zero, their energies agreed within 0.13 meV per atom in nine of ten, but about one magnetic run in fifty ended in another state."}}, "run_times": {"relaxation_and_ground_state": ["r²SCAN+rVV10 single point, 2 runs (10 atoms): 7 s (3×3×3 k-mesh, spin-polarised) and 12 s (5×5×5 k-mesh) on 4 vCPUs.", "r²SCAN+rVV10 relaxation (10 atoms, 3×3×3 k-mesh, 5 steps): 21 s on 4 vCPUs (Intel Xeon).", "r²SCAN+rVV10 single point with band energies, 2 runs (10 atoms, 3×3×3 k-mesh): 11 s (bands at 22 k-points) and 13 s (bands at 17 k-points) on 4 vCPUs.", "Together these used 4.3 vCPU-minutes."]}}